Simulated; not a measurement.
{"subject": "A step of wet etching: the Si–Ge bond of SiH(OH)₂–GeH₃, attacked in water by H₂O₂ with F⁻, as an oxidant, with 3 further water molecules", "context": "The cluster is a free molecule that stands for one site of SiGe, with no lattice to hold it. The etchant is met in buffered HF with H₂O₂. Clusters and etchants are crossed systematically, so this needn't be a workable etch, and one step's rate isn't a film's etch rate.", "cluster_smiles": "O[SiH:1](O)[GeH3:2]", "etchant_smiles": "[OH:3][OH:4].[F-]", "numbered_atoms": "1 is the centre, 2 leaves it, and 3 or an atom like it attacks, and parts from 4. Protons on N, O, S and halogens are free to move, so the names are of the starting forms.", "total_charge": -1, "method": {"search": "A learned potential (OrbMol-v2), with a correction for the solvent that we fitted to DFT, searched at random for the complexes, intermediates and saddles, with protons passing directly or by way of the other molecules. It kept only paths on which the named etchant breaks the named bond, though a water may bind the centre too, and which leave the cluster's other bonds whole. So an attack by another of the molecules, on another bond or on a capping group may be faster. Most of that search ran on a quicker network that we taught to copy the potential, which then refined the lowest. A further search sought only a 1,2-shift, in which the oxidant's O binds one end of the bond, and the other end moves on to it as the oxidant splits. All structures are closed shells, so no path by way of radicals, or of the solid's own electrons and holes, was searched.", "structures_and_vibrations": "B3LYP-D4 in PySCF, in a C-PCM continuum of water with SMD's radii (but at least 2 Å for metals), then converged the lowest candidates, followed each saddle downhill to both its ends by relaxations in short steps, and gave the vibrations, by differences of its forces. Its basis is def2-SVP on H to F, and def2-TZVP on heavier atoms without the main groups' f functions, with diffuse functions on N, chalcogens and halogens. Every structure, vibration and energy here is from DFT or beyond. ", "energies": "Final energies are single points by PySCF, in the def2-TZVPD basis with density fitting, in SMD's continuum of water at 25 °C, with SMD18's radii for Br and I and at least 2 Å for each metal. Elements past Kr have def2's scalar-relativistic core potentials, and there is no other relativity, no spin–orbit coupling and no counterpoise correction. The second continuum is C-PCM, with 1.2 times the van der Waals radii (1.32 Å for H, and at least 2.4 Å for metals) and no surface tensions. The values in a vacuum are on the same structures. There most ions with two or more negative charges don't bind their last electrons, which only the basis holds in. CCSD(T) is a composite estimate of its basis limit in a vacuum, with ωB97M-V's solvation energy added: Hartree–Fock in quadruple zeta, MP2's correlation extrapolated from triple and quadruple zeta (both by PySCF), and Psi4's DLPNO-CCSD(T) less its local MP2 in triple zeta, with its normal cut-offs, but for a tight one on pairs and looser ones on triples. The bases are jun-cc-pV(n+d)Z for H, B to F and Al to Cl, cc-pwCVnZ for the d block, and aug-cc-pwCVnZ less its highest diffuse shell for the heavier p block, with core potentials from Cu on. The d block's outer cores and the heavier p block's d shells are correlated, and other cores are frozen. On 14 small reactions of ours, the local approximation was 0.014 eV (0.6% of their mean size) from canonical CCSD(T) on average, and at most 0.04 eV (3%), and bound every complex a little too weakly.", "charges_and_bond_orders": "Charges, Wiberg's bond orders (both in intrinsic atomic orbitals) and frontier levels are ωB97M-V's in SMD. Atoms are numbered by their lines in that point's own structure, and angles are in degrees.", "free_energies": "A free energy adds to each method's energy the zero-point and thermal terms of a rigid rotor and harmonic oscillator, with Grimme's free-rotor entropy for soft modes, at 1 mol/L. Each state is the lowest arrangement that was found for it, with no symmetry number or entropy of conformers, so values are for one bond. Changes of conformer and of hydrogen bonds, the moves of protons away from an intermediate's centre or within the reactants' and products' complexes, and a metal's uptake of water are all taken to be fast.", "barriers_and_rates": "The barrier is the largest rise in free energy along the path, from the separate reactants, their complex, or any intermediate that is reached before that rise's top. B3LYP-D4, with estimated thermal terms, judges which minima off the path are so reached. But where such a minimum seemed deep enough to raise the barrier, and its way in lay within about 30 kJ/mol of that top, ωB97M-V at 25 °C settles it for all methods. Every method's barrier is along the path that is lowest by ωB97M-V, which needn't be its own lowest. Rates are Eyring's, with no tunnelling or recrossing. The continuum is that of pure water at 25 °C at every temperature, which is a rough stand-in for a hot or concentrated bath, and its own entropy is counted in the energy. Bringing molecules together costs a gas's entropy here, so a barrier from the separate reactants probably grows too fast with temperature, by roughly 15 kJ/mol in 100 K, and these rates give no reliable activation energy."}, "known_errors": "These calculations missed their check against measurements, in every method. On 31 measured rates of molecules in water, ωB97M-V's barriers are 13 kJ/mol (17%) off on average, which is over a hundredfold in rate. It orders 49 of 53 clearly different pairs of molecules' rates rightly, but its differences are about as far off as the measured ones are large. Against 19 etch rates of Si, Ge and their compounds, each taken as one site's barrier, it's 27 kJ/mol (30%) off, and orders only 16 of 21 clear pairs rightly, so it doesn't predict selectivities. Its 22 activation energies are 30 kJ/mol (51%) too low on average. No molecule tested an oxidation, fluoride's attack on Si, or any bond of Si or Ge but Si–O, and nothing tested HfO₂, ZrO₂, a low-k film or any III–V compound but AlN. For bonds of Ge, ωB97M-V rightly makes SiGe slower than Si in TMAH, but with a barrier 40 kJ/mol (46%) too high. That of Ge in H₂O₂ is 57 (83%) too high, which wrongly makes it slower than Si there, though it really etches far faster. In our oxidations by peroxides, ωB97M-V is on average 14 kJ/mol (about 12% of the barrier) above CCSD(T) at 100 highest saddles whose O–O is over 1.7 Å, by up to 49, but on average level with it at 292 shorter ones. So a barrier with a long O–O is probably too high, and its choice between two mechanisms with unlike O–O lengths is unreliable. The products' complex is the lowest oxidised form that was found, which may lie further steps beyond the last saddle. In our own tests, three new searches in place of the one, with an earlier and less thorough way of following them up, moved 102 barriers by 4 kJ/mol (6%) on average, 13 of them by over 10, and by at most 26. Converging and vibrating the structures again in a triple-zeta basis on every atom moved 21 smaller cases' barriers by 1.2 kJ/mol (1.4%) on average, and by at most 4. The forces leave out the grid's response. Adding it, on a finer grid, moved 34 structures' free energies by 0.3 kJ/mol on average (0.4% of a typical barrier), and by at most 3.", "separate_reactants": {"about": "The zero of every level is the cluster alone at 1 mol/L, and the etchant together with its waters at 1 mol/L, each in the continuum. That leaves out the coming together of F⁻ and H₂O₂ from a dilute bath, whose free energy is −6 kJ/mol by ωB97M-V at 1 mol/L, from three waters round each. The etchant's waters are arranged as in a further search, for forms with fewer hydrogen bonds, whose softer vibrations lower the free energy. ", "cluster": {"centre": "Si2", "centre's_charge": 1.28, "centre's_neighbours": [{"atoms": "Si2–Ge4", "group": "GeH₃, which leaves", "length_ang": 2.392, "bond_order": 0.92, "charge": 0.14}, {"atoms": "Si2–O1", "group": "OH", "length_ang": 1.658, "bond_order": 0.75, "charge": -0.91, "hydrogen_bonds_accepted": 0, "angle_from_the_leaving_atom": 110}, {"atoms": "Si2–O3", "group": "OH", "length_ang": 1.658, "bond_order": 0.75, "charge": -0.91, "hydrogen_bonds_accepted": 0, "angle_from_the_leaving_atom": 111}, {"atoms": "Si2–H6", "group": "H", "length_ang": 1.477, "bond_order": 0.89, "charge": -0.18, "angle_from_the_leaving_atom": 115}], "highest_filled_eV": -9.667, "lowest_empty_eV": 0.887}, "etchant_with_its_waters": {"molecules": "H₂O₂ + F⁻ + 3 H₂O", "highest_filled_eV": -10.671, "imaginary_modes_counted_as_real_per_cm": ["10i"]}}, "mechanism": "oxidation in several steps", "lowest_path_found": [{"point": "the reactants' complex", "molecules": "GeSiH₆O₂ + H₂O₂ + F⁻ + 3 H₂O", "free_energy_at_25_C_kJ_per_mol": {"ωB97M-V": 24.6, "PBE0-D3(BJ)": 16.3, "r²SCAN-D4": 11.9, "LC-ωPBE-D3(BJ)": 29.0, "ωB97M-V in C-PCM": 12.5}, "energy_without_thermal_terms_by_ωB97M-V_kJ_per_mol": -59.0, "centre": "Si2", "centre's_charge": 1.26, "centre's_neighbours": [{"atoms": "Si2–Ge4", "group": "GeH₃, which leaves", "length_ang": 2.395, "bond_order": 0.91, "charge": 0.13}, {"atoms": "Si2–O1", "group": "OH", "length_ang": 1.652, "bond_order": 0.76, "charge": -0.92, "hydrogen_bonds_accepted": 1, "angle_from_the_leaving_atom": 110}, {"atoms": "Si2–O3", "group": "OH", "length_ang": 1.649, "bond_order": 0.77, "charge": -0.94, "hydrogen_bonds_accepted": 0, "angle_from_the_leaving_atom": 111}, {"atoms": "Si2–H12", "group": "H", "length_ang": 1.481, "bond_order": 0.89, "charge": -0.18, "angle_from_the_leaving_atom": 112}]}, {"point": "saddle 1", "what": "Between the two ends of its descents, Si2–F7 forms.", "unstable_mode_per_cm": "84i", "that_mode_mostly_changes": ["Si2–F7"], "free_energy_at_25_C_kJ_per_mol": {"ωB97M-V": 48.0, "PBE0-D3(BJ)": 51.1, "r²SCAN-D4": 44.3, "LC-ωPBE-D3(BJ)": 56.2, "ωB97M-V in C-PCM": 40.2}, "energy_without_thermal_terms_by_ωB97M-V_kJ_per_mol": -34.6, "centre": "Si2", "centre's_charge": 1.26, "centre's_neighbours": [{"atoms": "Si2–Ge4", "group": "GeH₃, which leaves", "length_ang": 2.384, "bond_order": 0.91, "charge": 0.15}, {"atoms": "Si2–O1", "group": "OH", "length_ang": 1.684, "bond_order": 0.69, "charge": -0.88, "hydrogen_bonds_accepted": 1, "angle_from_the_leaving_atom": 115}, {"atoms": "Si2–O3", "group": "OH", "length_ang": 1.691, "bond_order": 0.69, "charge": -0.93, "hydrogen_bonds_accepted": 0, "angle_from_the_leaving_atom": 106}, {"atoms": "Si2–F7", "group": "F", "length_ang": 2.296, "bond_order": 0.17, "charge": -0.68, "hydrogen_bonds_accepted": 2, "angle_from_the_leaving_atom": 78}, {"atoms": "Si2–H12", "group": "H", "length_ang": 1.474, "bond_order": 0.87, "charge": -0.2, "angle_from_the_leaving_atom": 119}]}, {"point": "intermediate 1", "what": "an adduct", "molecules": "GeSiH₆O₂F⁻ + H₂O₂ + 3 H₂O", "free_energy_at_25_C_kJ_per_mol": {"ωB97M-V": 38.5, "PBE0-D3(BJ)": 40.4, "r²SCAN-D4": 33.7, "LC-ωPBE-D3(BJ)": 48.7, "ωB97M-V in C-PCM": 28.0}, "energy_without_thermal_terms_by_ωB97M-V_kJ_per_mol": -51.7, "centre": "Si2", "centre's_charge": 1.32, "centre's_neighbours": [{"atoms": "Si2–Ge4", "group": "GeH₃, which leaves", "length_ang": 2.409, "bond_order": 0.87, "charge": 0.09}, {"atoms": "Si2–O1", "group": "OH", "length_ang": 1.725, "bond_order": 0.63, "charge": -0.85, "hydrogen_bonds_accepted": 2, "angle_from_the_leaving_atom": 115}, {"atoms": "Si2–O3", "group": "OH", "length_ang": 1.759, "bond_order": 0.57, "charge": -0.91, "hydrogen_bonds_accepted": 1, "angle_from_the_leaving_atom": 95}, {"atoms": "Si2–F7", "group": "F", "length_ang": 1.789, "bond_order": 0.42, "charge": -0.69, "hydrogen_bonds_accepted": 0, "angle_from_the_leaving_atom": 88}, {"atoms": "Si2–H12", "group": "H", "length_ang": 1.488, "bond_order": 0.85, "charge": -0.22, "angle_from_the_leaving_atom": 124}]}, {"point": "saddle 2", "what": "Between the two ends of its descents, Si2–Ge4 breaks.", "unstable_mode_per_cm": "83i", "that_mode_mostly_changes": ["Si2–Ge4"], "free_energy_at_25_C_kJ_per_mol": {"ωB97M-V": 32.5, "PBE0-D3(BJ)": 36.0, "r²SCAN-D4": 29.1, "LC-ωPBE-D3(BJ)": 59.4, "ωB97M-V in C-PCM": 17.6}, "energy_without_thermal_terms_by_ωB97M-V_kJ_per_mol": -39.7, "note": "By ωB97M-V, with the thermal terms, it lies under a neighbouring minimum, and so is no barrier from that side.", "centre": "Si2", "centre's_charge": 1.64, "centre's_neighbours": [{"atoms": "Si2–Ge4", "group": "GeH₃, which leaves", "length_ang": 3.133, "bond_order": 0.28, "charge": -0.34}, {"atoms": "Si2–O1", "group": "OH", "length_ang": 1.659, "bond_order": 0.71, "charge": -0.87, "hydrogen_bonds_accepted": 1, "angle_from_the_leaving_atom": 84}, {"atoms": "Si2–O3", "group": "OH", "length_ang": 1.654, "bond_order": 0.72, "charge": -0.88, "hydrogen_bonds_accepted": 1, "angle_from_the_leaving_atom": 85}, {"atoms": "Si2–F7", "group": "F", "length_ang": 1.641, "bond_order": 0.57, "charge": -0.61, "hydrogen_bonds_accepted": 0, "angle_from_the_leaving_atom": 177}, {"atoms": "Si2–H12", "group": "H", "length_ang": 1.465, "bond_order": 0.84, "charge": -0.2, "angle_from_the_leaving_atom": 76}], "other_imaginary_modes_counted_as_real_per_cm": ["6i"]}, {"point": "intermediate 2", "what": "an intermediate with the bond broken and a new group on the centre", "molecules": "SiH₃O₂F + H₂O₂ + GeH₃⁻ + 3 H₂O", "free_energy_at_25_C_kJ_per_mol": {"ωB97M-V": 9.0, "PBE0-D3(BJ)": 9.1, "r²SCAN-D4": -0.2, "LC-ωPBE-D3(BJ)": 37.9, "ωB97M-V in C-PCM": -4.3}, "energy_without_thermal_terms_by_ωB97M-V_kJ_per_mol": -68.3, "centre": "Si2", "centre's_charge": 1.74, "centre's_neighbours": [{"atoms": "Si2–Ge4", "group": "GeH₃, which leaves", "length_ang": 6.043, "bond_order": 0, "charge": -0.35}, {"atoms": "Si2–O1", "group": "OH", "length_ang": 1.62, "bond_order": 0.81, "charge": -0.94, "hydrogen_bonds_accepted": 0, "angle_from_the_leaving_atom": 90}, {"atoms": "Si2–O3", "group": "OH", "length_ang": 1.627, "bond_order": 0.79, "charge": -0.91, "hydrogen_bonds_accepted": 1, "angle_from_the_leaving_atom": 24}, {"atoms": "Si2–F7", "group": "F", "length_ang": 1.624, "bond_order": 0.6, "charge": -0.6, "hydrogen_bonds_accepted": 0, "angle_from_the_leaving_atom": 116}, {"atoms": "Si2–H12", "group": "H", "length_ang": 1.464, "bond_order": 0.86, "charge": -0.21, "angle_from_the_leaving_atom": 124}], "imaginary_modes_counted_as_real_per_cm": ["15i"]}, {"point": "saddle 3", "what": "Between the two ends of its descents, Ge4–O6 forms, O5–O6 breaks, H11 moves from O1 to O8 and H19 moves from O8 to O5.", "unstable_mode_per_cm": "487i", "that_mode_mostly_changes": ["O5–O6", "Ge4–O6"], "free_energy_at_25_C_kJ_per_mol": {"ωB97M-V": 60.0, "PBE0-D3(BJ)": 57.6, "r²SCAN-D4": 21.4, "LC-ωPBE-D3(BJ)": 105.4, "ωB97M-V in C-PCM": 50.0}, "energy_without_thermal_terms_by_ωB97M-V_kJ_per_mol": -12.0, "centre": "Si2", "centre's_charge": 1.73, "centre's_neighbours": [{"atoms": "Si2–Ge4", "group": "GeH₃, which leaves", "length_ang": 4.282, "bond_order": 0, "charge": -0.36}, {"atoms": "Si2–O1", "group": "OH", "length_ang": 1.629, "bond_order": 0.77, "charge": -0.92, "hydrogen_bonds_accepted": 1, "angle_from_the_leaving_atom": 92}, {"atoms": "Si2–O3", "group": "OH", "length_ang": 1.618, "bond_order": 0.82, "charge": -0.93, "hydrogen_bonds_accepted": 0, "angle_from_the_leaving_atom": 58}, {"atoms": "Si2–F7", "group": "F", "length_ang": 1.62, "bond_order": 0.61, "charge": -0.6, "hydrogen_bonds_accepted": 0, "angle_from_the_leaving_atom": 66}, {"atoms": "Si2–H12", "group": "H", "length_ang": 1.467, "bond_order": 0.85, "charge": -0.21, "angle_from_the_leaving_atom": 154}], "other_changing_bonds": [{"atoms": "Ge4–O6", "length_ang": 2.887, "bond_order": 0.13}, {"atoms": "O5–O6", "length_ang": 1.605, "bond_order": 0.88}]}, {"point": "the products' complex", "molecules": "GeSiH₆O₃ + F⁻ + 4 H₂O", "free_energy_at_25_C_kJ_per_mol": {"ωB97M-V": -449.5, "PBE0-D3(BJ)": -437.3, "r²SCAN-D4": -451.4, "LC-ωPBE-D3(BJ)": -439.3, "ωB97M-V in C-PCM": -454.0}, "energy_without_thermal_terms_by_ωB97M-V_kJ_per_mol": -539.6, "centre": "Si2", "centre's_charge": 1.65, "centre's_neighbours": [{"atoms": "Si2–Ge4", "group": "GeH₃(O), which leaves", "length_ang": 3.171, "bond_order": 0, "charge": 0.82}, {"atoms": "Si2–O1", "group": "OH", "length_ang": 1.63, "bond_order": 0.8, "charge": -0.95, "hydrogen_bonds_accepted": 0}, {"atoms": "Si2–O3", "group": "OH", "length_ang": 1.639, "bond_order": 0.78, "charge": -0.95, "hydrogen_bonds_accepted": 0}, {"atoms": "Si2–O6", "group": "O(Ge)", "length_ang": 1.647, "bond_order": 0.72, "charge": -0.98, "hydrogen_bonds_accepted": 1}, {"atoms": "Si2–H12", "group": "H", "length_ang": 1.474, "bond_order": 0.85, "charge": -0.22}]}], "barrier": {"at_25_C_kJ_per_mol": {"ωB97M-V": 60.0, "PBE0-D3(BJ)": 57.6, "r²SCAN-D4": 44.3, "LC-ωPBE-D3(BJ)": 105.4, "ωB97M-V in C-PCM": 54.4}, "range_over_the_methods_kJ_per_mol": 61.1, "that_range_as_percent_of_ωB97M-V's_barrier": 102, "by_ωB97M-V_it_runs": "from the separate reactants to saddle 3", "its_parts_by_ωB97M-V_kJ_per_mol": {"energy_in_a_vacuum": -73.7, "the_continuum": 61.6, "zero_point_energy": 6.6, "thermal_enthalpy": -5.9, "minus_T_times_entropy": 71.4}, "the_same_rise_by_the_structures'_B3LYP-D4_kJ_per_mol": 55.3}, "rates": [{"celsius": 25, "barrier_by_ωB97M-V_kJ_per_mol": 60.0, "log10_of_the_rate_per_second_with_1_mol_per_L_of_etchant_with_its_parts_together": {"ωB97M-V": 2.3, "PBE0-D3(BJ)": 2.7, "r²SCAN-D4": 5.0, "LC-ωPBE-D3(BJ)": -5.7, "ωB97M-V in C-PCM": 3.3}}, {"celsius": 80, "barrier_by_ωB97M-V_kJ_per_mol": 72.8, "log10_of_the_rate_per_second_with_1_mol_per_L_of_etchant_with_its_parts_together": {"ωB97M-V": 2.1, "PBE0-D3(BJ)": 2.5, "r²SCAN-D4": 4.4, "LC-ωPBE-D3(BJ)": -4.6, "ωB97M-V in C-PCM": 3.6}}], "other_minima": [{"point": "intermediate 3", "what": "an intermediate with the bond broken and a new group on the centre", "molecules": "SiH₂O₂F⁻ + H₂O₂ + GeH₃⁻ + H₃O⁺ + 2 H₂O", "free_energy_at_25_C_kJ_per_mol": {"ωB97M-V": 56.1, "PBE0-D3(BJ)": 48.3, "r²SCAN-D4": 34.7, "LC-ωPBE-D3(BJ)": 80.7, "ωB97M-V in C-PCM": 55.2}, "energy_without_thermal_terms_by_ωB97M-V_kJ_per_mol": -23.9, "centre": "Si2", "centre's_charge": 1.68, "centre's_neighbours": [{"atoms": "Si2–Ge4", "group": "GeH₃, which leaves", "length_ang": 4.511, "bond_order": 0, "charge": -0.35}, {"atoms": "Si2–O1", "group": "O", "length_ang": 1.586, "bond_order": 0.96, "charge": -1.07, "hydrogen_bonds_accepted": 2, "angle_from_the_leaving_atom": 74}, {"atoms": "Si2–O3", "group": "OH", "length_ang": 1.648, "bond_order": 0.74, "charge": -0.93, "hydrogen_bonds_accepted": 0, "angle_from_the_leaving_atom": 41}, {"atoms": "Si2–F7", "group": "F", "length_ang": 1.641, "bond_order": 0.57, "charge": -0.61, "hydrogen_bonds_accepted": 0, "angle_from_the_leaving_atom": 119}, {"atoms": "Si2–H12", "group": "H", "length_ang": 1.475, "bond_order": 0.83, "charge": -0.24, "angle_from_the_leaving_atom": 130}], "imaginary_modes_counted_as_real_per_cm": ["37i"]}], "net_reaction": {"about": "That bond's reaction with the neutral reagent, between separate molecules in the continuum with no explicit water, each at 1 mol/L but for water, which is pure. The path's own products may differ from these, as by taking up water. Against eight measured equilibria, ωB97M-V's net reactions are 28 kJ/mol (109%) too favourable for the four in which HF replaces a borate's OH, and 6 (47%) off on average for the rest.", "smiles": "OO + O[SiH](O)[GeH3] >> O + O[SiH](O)[O][GeH3]", "free_energy_at_25_C_kJ_per_mol": {"ωB97M-V": -474.8, "PBE0-D3(BJ)": -453.6, "r²SCAN-D4": -466.1, "LC-ωPBE-D3(BJ)": -467.4, "CCSD(T)": -481.9, "ωB97M-V in C-PCM": -472.3}, "energy_without_thermal_terms_by_ωB97M-V_kJ_per_mol": -488.8}, "other_saddles_or_held_points": {"about": "These are the structures' own B3LYP-D4 energies, with no thermal terms, above the reactants' complex. None is on the paths above.", "list": [{"between": ["intermediate 3", "intermediate 2"], "is_a_saddle": true, "energy_kJ_per_mol": 52.6, "changing_bonds_ang": ["O–H 1.23", "O–H 1.18", "O–H 1.34", "O–H 1.11"]}, {"between": ["the reactants' complex", "an adduct"], "is_a_saddle": true, "energy_kJ_per_mol": 57.8, "changing_bonds_ang": ["Si–O 1.95", "O–H 1.24", "F–H 1.36", "O–H 1.18", "O–H 1.06"]}, {"between": ["the reactants' complex", "an adduct"], "is_a_saddle": true, "energy_kJ_per_mol": 63.2, "changing_bonds_ang": ["Si–O 2.33"]}, {"between": ["the products' complex", "an intermediate with the bond broken and a new group on the centre"], "is_a_saddle": true, "energy_kJ_per_mol": 72.5, "changing_bonds_ang": ["Ge–O 2.80", "O–O 1.62", "O–H 2.07"]}, {"between": ["the products' complex", "an adduct"], "is_a_saddle": true, "energy_kJ_per_mol": 72.8, "changing_bonds_ang": ["Si–Ge 2.59", "Ge–O 2.59", "O–O 1.62"]}, {"between": ["the products' complex", "an adduct"], "is_a_saddle": true, "energy_kJ_per_mol": 73.0, "changing_bonds_ang": ["Si–Ge 2.52", "Ge–O 2.62", "O–O 1.63"]}, {"between": ["an intermediate with the bond broken and a new group on the centre", "an adduct"], "is_a_saddle": true, "energy_kJ_per_mol": 73.1, "changing_bonds_ang": ["Si–Ge 2.96", "F–H 1.06", "O–H 1.31"]}]}, "starts_in_the_search": 17236, "series": ["Si–GeH₃, with H or OH on the centre, in which what changes is the number of OH groups on the centre", "SiH(OH)₂–GeH₃ with each etchant"], "structures_ang": {"the separate cluster": ["O -0.442 -1.701 1.087", "Si 0.398 -0.875 -0.080", "O 1.960 -0.558 0.377", "Ge -0.744 1.148 -0.652", "H -0.823 -1.207 1.831", "H 0.532 -1.844 -1.187", "H 2.138 0.203 0.952", "H -0.826 2.081 0.575", "H -0.011 1.902 -1.780", "H -2.182 0.850 -1.123"], "the reactants' complex": ["O 0.452 0.752 1.562", "Si 1.821 -0.087 1.174", "O 2.025 -0.203 -0.459", "Ge 1.744 -2.265 2.167", "O 0.062 -1.403 -1.883", "O -0.938 -2.072 -1.089", "F -1.615 -0.407 0.725", "O -2.185 1.655 -0.821", "O -1.315 0.509 -3.097", "O -0.042 3.137 0.245", "H -0.415 0.296 1.287", "H 2.963 0.714 1.669", "H 1.315 -0.669 -0.976", "H 3.028 -3.070 1.862", "H 0.548 -3.089 1.641", "H 1.608 -2.182 3.704", "H -0.463 -0.716 -2.397", "H -1.166 -1.405 -0.364", "H -2.048 0.874 -0.224", "H -1.498 2.291 -0.521", "H -1.682 0.983 -2.299", "H -2.090 0.185 -3.581", "H -0.298 3.821 0.881", "H 0.192 2.351 0.794"], "saddle 1": ["O -1.923 -0.868 0.476", "Si -1.333 0.060 -0.799", "O -2.195 -0.624 -2.082", "Ge -1.969 2.357 -0.742", "O -0.114 -3.228 1.840", "O -0.694 -3.327 0.521", "F -0.047 0.864 0.925", "O 2.061 1.869 -0.237", "O 1.502 -1.140 1.655", "O 3.283 -0.585 -0.446", "H -1.595 -0.538 1.329", "H 0.023 -0.291 -1.258", "H -3.154 -0.487 -2.091", "H -3.089 2.694 -1.761", "H -0.777 3.282 -1.076", "H -2.494 2.776 0.650", "H 0.551 -2.481 1.738", "H -1.253 -2.510 0.472", "H 1.764 2.267 -1.069", "H 1.228 1.540 0.200", "H 2.193 -1.096 0.956", "H 0.900 -0.382 1.431", "H 2.920 0.337 -0.446", "H 4.212 -0.488 -0.187"], "intermediate 1": ["O -0.049 1.124 0.920", "Si 1.117 1.179 -0.349", "O 1.136 -0.573 -0.501", "Ge 0.208 1.582 -2.544", "O -0.495 -2.043 2.231", "O -0.557 -0.730 2.825", "F 1.179 2.954 -0.134", "O -1.430 -1.880 -0.437", "O -2.598 0.658 -0.170", "O 2.071 -2.003 1.522", "H -0.190 1.995 1.324", "H 2.572 1.154 -0.040", "H 1.808 -1.465 0.716", "H -0.339 0.322 -3.268", "H -0.968 2.598 -2.529", "H 1.247 2.197 -3.523", "H -1.198 -1.999 0.510", "H -0.379 -0.108 2.065", "H -1.955 -1.050 -0.445", "H 0.266 -1.004 -0.637", "H -2.638 1.173 -0.991", "H -1.735 0.902 0.233", "H 2.441 -2.829 1.175", "H 0.485 -2.155 2.047"], "saddle 2": ["O -1.160 -0.399 1.286", "Si 0.294 0.330 1.615", "O 0.784 1.535 0.593", "Ge -1.477 2.557 2.927", "O -1.468 -1.643 -1.108", "O -1.702 -0.526 -1.987", "F 1.252 -0.856 1.009", "O 2.584 -1.170 -2.385", "O 0.775 -3.116 -1.778", "O 0.631 0.744 -2.117", "H -1.933 0.136 1.531", "H 0.746 0.368 3.008", "H 0.330 2.382 0.733", "H -0.575 3.609 3.715", "H -2.268 2.028 4.206", "H -2.588 3.598 2.454", "H -1.407 -1.222 -0.211", "H 1.012 -3.620 -0.985", "H 2.883 -1.310 -3.295", "H 1.987 -1.936 -2.186", "H -0.799 -0.086 -2.056", "H -0.021 -2.593 -1.518", "H 0.748 1.089 -1.207", "H 1.372 0.102 -2.243"], "intermediate 2": ["O 1.971 -0.017 -2.414", "Si 1.171 -1.425 -2.479", "O 0.068 -1.613 -1.298", "Ge -1.750 0.019 2.610", "O 1.911 -0.897 1.570", "O 0.711 -1.634 1.270", "F 2.259 -2.624 -2.349", "O -0.666 2.289 -0.041", "O -2.103 0.170 -1.070", "O 1.790 1.241 -0.090", "H 1.958 0.507 -1.561", "H 0.524 -1.595 -3.781", "H 0.338 -1.615 -0.331", "H -3.031 -0.045 1.644", "H -1.635 1.619 2.546", "H -2.601 -0.002 3.960", "H 1.859 -0.107 0.963", "H -0.025 -1.147 1.789", "H -1.195 1.574 -0.478", "H -0.963 2.253 0.886", "H -1.395 -0.501 -1.183", "H -2.528 -0.063 -0.224", "H 0.891 1.681 -0.049", "H 2.440 1.932 0.108"], "saddle 3": ["O 1.499 -1.430 -0.688", "Si 1.063 -0.787 -2.121", "O 0.650 0.774 -2.025", "Ge -2.704 0.502 -0.545", "O 1.124 2.429 0.771", "O -0.278 1.859 0.237", "F -0.202 -1.685 -2.589", "O 2.691 0.200 0.984", "O -0.375 0.191 2.384", "O -0.597 -2.195 1.021", "H 1.986 -0.839 -0.031", "H 2.068 -0.944 -3.178", "H 0.224 1.128 -1.194", "H -3.027 0.524 -2.110", "H -4.225 0.647 -0.066", "H -2.680 -1.101 -0.436", "H 1.373 2.955 -0.010", "H -0.431 1.209 0.984", "H 2.145 1.027 0.929", "H 2.585 -0.110 1.897", "H -1.189 0.315 2.895", "H -0.465 -0.707 1.978", "H -1.384 -1.927 0.509", "H 0.150 -2.035 0.403"], "the products' complex": ["O 1.051 -2.202 -0.728", "Si -0.513 -2.027 -0.303", "O -0.741 -1.702 1.287", "Ge -2.817 -0.026 -1.165", "O 2.894 0.340 1.774", "O -1.178 -0.834 -1.224", "F 2.659 -0.241 -0.722", "O 0.194 0.605 2.232", "O 0.728 1.198 -1.752", "O -0.365 2.566 0.347", "H 1.696 -1.424 -0.719", "H -1.178 -3.317 -0.556", "H -0.410 -0.828 1.650", "H -2.897 0.739 0.163", "H -3.866 -1.145 -1.261", "H -2.813 0.900 -2.386", "H 2.848 0.096 0.803", "H 0.043 0.498 -1.729", "H -0.044 1.321 1.595", "H 1.174 0.511 2.135", "H 1.529 0.735 -1.385", "H 0.044 2.124 -0.443", "H -1.318 2.545 0.173", "H 3.280 -0.432 2.213"], "intermediate 3": ["O -2.326 -0.362 -0.680", "Si -2.742 -1.720 0.026", "O -1.631 -2.321 1.084", "Ge 1.415 -0.787 1.509", "O 0.491 -1.414 -1.694", "O -0.278 -0.284 -2.153", "F -2.950 -2.896 -1.099", "O 0.453 1.988 -1.209", "O 2.849 2.093 -0.252", "O -1.222 1.641 0.653", "H -1.159 -0.342 -1.592", "H -4.033 -1.693 0.740", "H -0.711 -1.972 1.013", "H 2.848 -0.119 1.238", "H 1.880 -1.535 2.838", "H 0.819 0.491 2.268", "H 0.706 -1.207 -0.737", "H -0.207 1.945 -0.399", "H 1.407 2.019 -0.846", "H 0.302 1.080 -1.659", "H 2.943 1.301 0.319", "H 3.526 1.990 -0.941", "H -1.696 0.866 0.215", "H -0.684 1.238 1.359"]}, "run_times": ["search by a learned potential (OrbMol-v2) plus a model of solvation, 4 runs (24 atoms): 221 to 498 s each on 32 vCPUs (AMD EPYC, Intel Xeon).", "convergence of saddles, with the descents to their ends, by B3LYP-D4 in C-PCM water, in PySCF, 12 runs (24 atoms): 316 to 2,311 s each on 8 vCPUs (AMD EPYC, Intel Xeon).", "relaxation of the lowest candidates by B3LYP-D4 in C-PCM water, in PySCF, 6 runs (24 atoms): 99 to 974 s each on 8 vCPUs (AMD EPYC, Intel Xeon).", "vibrations by B3LYP-D4 in C-PCM water, in PySCF, 8 runs (24 atoms): 631 to 1,192 s each on 16 vCPUs (AMD EPYC, Intel Xeon).", "def2-TZVPD single points in PySCF, in four functionals in SMD water, and in ωB97M-V also in C-PCM and a vacuum, 19 runs (3 to 24 atoms): 18 to 1,767 s each on 4 vCPUs (AMD EPYC, Intel Xeon).", "search by a learned potential (OrbMol-v2) plus a model of solvation, 3 runs (3 to 10 atoms): 10 to 215 s each on 4 vCPUs (AMD EPYC).", "relaxation of the lowest candidates by B3LYP-D4 in C-PCM water, in PySCF, 5 runs (3 to 14 atoms): 17 to 210 s each on 4 vCPUs (AMD EPYC).", "vibrations by B3LYP-D4 in C-PCM water, in PySCF, 5 runs (3 to 14 atoms): 7 to 247 s each on 4 vCPUs (AMD EPYC).", "search by a learned potential (OrbMol-v2) plus a model of solvation, 3 runs (11 to 14 atoms): 77 to 355 s each on 16 vCPUs (AMD EPYC, Intel Xeon)."]}